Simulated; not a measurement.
{"formula": "BaCaAg2", "space_group": "P4/mmm", "property": "plasma frequency and Fermi velocity", "method": {"name": "r²SCAN", "program": "The DFT code and BoltzTraP2 26.3.1", "known_error": "In our tests on 28 metals, its plasma frequencies missed the measured ones by 13% in the median and were mostly too high, most of all in the magnets Fe and FeSn, at 1.7 and 2.6 times the measured."}, "notes": ["BoltzTraP2 interpolated the bands from 405 irreducible k-points. The sums over the Fermi surface are at 300 K, without spin–orbit coupling. The plasma frequency is Drude's, unscreened. All electrons are taken to have one mean free path λ, which isn't calculated. Correlations that make electrons heavier are left out."], "structure": {"cell": {"a": 3.921, "c": 7.622}, "sites": [["Ba", "1a", 0, 0, 0], ["Ca", "1b", 0, 0, 0.5], ["Ag", "2h", 0.5, 0.5, 0.2999]], "relaxed_in": "r²SCAN", "starting_structure": "a calculated one from the Alexandria database"}, "values": {"plasma_frequency_eV": 4.35, "rms_fermi_velocity_1e5_m_per_s": 5.49, "resistivity_times_mean_free_path_1e-16_ohm_m2": 15.4, "lowest_plasma_frequency_eV": 4.27, "highest_plasma_frequency_eV": 4.48, "resistivity_times_mean_free_path_along_best_axis_1e-16_ohm_m2": 15.2, "resistivity_times_mean_free_path_along_worst_axis_1e-16_ohm_m2": 15.5}, "ground_state": {"method": "r²SCAN", "program": "dft", "energy_above_hull_meV_per_atom": 34, "magnetic_order": "none"}, "notes_on_the_results": {"notes": ["The plasma frequency is 4.27 eV in the ab plane and 4.48 along c, with a root mean square of 4.35. On their own k-mesh, these sums have 0.70 states per eV and atom at the Fermi level.", "The resistivity times λ is 15.5 × 10⁻¹⁶ Ω m² in the ab plane and 15.2 along c, with a harmonic mean of 15.4."]}, "run_times": {"this_property": ["r²SCAN single point with band energies, 5 runs (4 atoms, 384 k-points): from 11 s (bands at 175 k-points) to 22 s (bands at 405 k-points) on 4 vCPUs (AMD EPYC), summing to 78 s.", "BoltzTraP2, band interpolation and Boltzmann transport, 3 runs (4 atoms, 4 bands): from 7 s (175 irreducible k-points) to 9 s (405 irreducible k-points) on 4 vCPUs (AMD EPYC), summing to 24 s.", "Together these used 6.8 vCPU-minutes."]}}